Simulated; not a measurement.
{"formula": "C7H13IO5", "space_group": "C2", "property": "effective masses", "method": {"name": "r²SCAN+rVV10 without spin–orbit coupling or phonons, as the bare bands' conductivity masses, averaged over each edge's carriers at 300 K", "program": "The DFT code and BoltzTraP2 26.3.1"}, "notes": ["A carrier's mass is the harmonic mean over directions.", "The distance to the next band is the least at one k-point, among the states within 0.1 eV of the edge.", "A density-of-states mass gives the effective density of states at 300 K, and can lie under the conductivity mass where a band isn't parabolic.", "Spin–orbit coupling on its heavy atoms can change the masses markedly.", "Values are capped at 50 mₑ. A heavier mass is only rough, and the interpolation's noise can make it far too light.", "Coordinates of k are in the reciprocal axes of the conventional cell.", "The remaining notes are on the crystal's structure and ground state.", "In a crystal of molecules, the gap in r²SCAN+rVV10 was typically 35 to 45% narrower than by G₀W₀ in our tests."], "structure": {"cell": {"a": 16.471, "b": 4.451, "c": 15.262, "beta": 119.01}, "sites": [["C", "4c", 0.0124, 0, 0.3141], ["C", "4c", 0.024, 0.1398, 0.2312], ["C", "4c", 0.0678, 0.9767, 0.685], ["C", "4c", 0.0633, 0.3253, 0.8366], ["C", "4c", 0.1481, 0.1311, 0.8651], ["C", "4c", 0.1574, 0.0867, 0.7715], ["C", "4c", 0.224, 0.3497, 0.6867], ["H", "4c", 0.0245, 0.6181, 0.9013], ["H", "4c", 0.0774, 1.0035, 0.1466], ["H", "4c", 0.0712, 0.8725, 0.6226], ["H", "4c", 0.0654, 0.5163, 0.7926], ["H", "4c", 0.0833, 0.2946, 0.2634], ["H", "4c", 0.111, 0.2383, 0.0383], ["H", "4c", 0.1377, 0.9127, 0.8911], ["H", "4c", 0.173, 0.2798, 0.6108], ["H", "4c", 0.1903, 0.0138, 0.1063], ["H", "4c", 0.2125, 0.9225, 0.7872], ["H", "4c", 0.2174, 0.6928, 0.2829], ["H", "4c", 0.2359, 0.6001, 0.0108], ["H", "4c", 0.2497, 0.573, 0.6834], ["O", "4c", 0.0408, 0.9135, 0.1764], ["O", "4c", 0.0605, 0.4308, 0.9224], ["O", "4c", 0.1422, 0.144, 0.1045], ["O", "4c", 0.1843, 0.3709, 0.7507], ["O", "4c", 0.2305, 0.2636, 0.9424], ["I", "4c", 0.1336, 0.8089, 0.4328]], "relaxed_in": "r²SCAN+rVV10", "starting_structure": "a measured one from the Crystallography Open Database"}, "values": {"electron_mass_mₑ": 17, "electron_masses_by_direction_mₑ": {"along b": 7.7, "along a": 25, "normal to the ab plane": "over 50"}, "electron_density_of_states_mass_mₑ": 10, "effective_density_of_conduction_states_at_300_K_per_cm3": 8.4e+20, "conduction_bottom_at": "near k = (1, 0.45, 0)", "distance_to_the_next_conduction_band_eV": 0.07, "hole_mass_mₑ": 6.9, "hole_masses_by_direction_mₑ": {"along b": 3.8, "along a": 5.8, "normal to the ab plane": "over 50"}, "hole_density_of_states_mass_mₑ": 5.1, "effective_density_of_valence_states_at_300_K_per_cm3": 2.9e+20, "valence_top_at": "zone-boundary point k = (0, 0, 0.5)", "distance_to_the_next_valence_band_eV": 0.09}, "ground_state": {"method": "r²SCAN+rVV10", "program": "dft", "energy_above_hull_meV_per_atom": 223, "magnetic_order": "none"}, "notes_on_the_results": {"notes": ["The conduction band comes within 0.02 eV of its bottom at a point near k = (1, 0.44, −0.5) too.", "Electrons, whose edge lies at a point near k = (1, 0.45, 0): 7.69 mₑ along b, 25.0 along a and 210 normal to the ab plane, with a harmonic mean of 17.2. Their band comes within 0.02 eV of that edge at a point near k = (1, 0.44, −0.5). Their density-of-states mass, with all bands and valleys, is 10.4 mₑ. At the edge's own wavevector, the next band lies 0.11 eV higher. Among the states within 0.1 eV of the edge, that vertical distance falls to about 0.07 eV.", "Holes, whose edge lies at the zone-boundary point k = (0, 0, 0.5): 3.82 mₑ along b, 5.85 along a and 190 normal to the ab plane, with a harmonic mean of 6.85. Their density-of-states mass, with all bands and valleys, is 5.06 mₑ. At the edge's own wavevector, the next band lies 0.26 eV lower. Among the states within 0.1 eV of the edge, that vertical distance falls to about 0.09 eV.", "The remaining notes are on the crystal's structure and ground state.", "Its volume ends 6% smaller than in the measured structure from which it began. The calculation leaves out thermal and zero-point expansion."], "on_the_method": {"known_error": "We have no test on crystals of molecules or on bands as narrow as its electrons' and holes', whose masses depend strongly on the functional, and whose real carriers often hop as small polarons."}}, "run_times": {"this_property": ["r²SCAN+rVV10 single point with band energies, 5 runs (52 atoms, 20 k-points): from 18 s (bands at 1 k-point) to 2.7 min (bands at 320 k-points) on 16 vCPUs, summing to 5.5 min.", "BoltzTraP2, band interpolation and Boltzmann transport (52 atoms, 7 bands, 164 irreducible k-points): 3 s on 4 vCPUs (AMD EPYC).", "Together these used 88 vCPU-minutes."]}}